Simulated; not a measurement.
{"formula": "YNiSb", "space_group": "F-43m", "property": "relaxed structure and ground state", "method": {"name": "BEEF-vdW", "program": "VASP 6.6.1", "in_general": "The crystal is relaxed with density functional theory in VASP, a plane-wave PAW code, using BEEF-vdW, a nonlocal van der Waals functional that was trained on molecules, solids and surfaces, with spin. DFT starts from a learned potential's guess (PET-MAD or PET-OMat) where that lies near the starting structure, and from the starting structure too where the guess goes far. A few collinear magnetic orders are tried wherever a moment survives, and the relaxation keeps the starting symmetry unless such an order lowers it. All this is at 0 K, for perfectly ordered crystals, without zero-point energy, spin–orbit coupling or a Hubbard U. VASP gives the energies, forces and stresses, and our own optimiser moves the atoms and the cell, with the stress corrected for the finite cutoff."}, "values": {"volume_Å3_per_atom": 21.8, "density_g_per_cm3": 6.84, "formation_energy_eV_per_atom": -0.879, "band_gap_eV": 0.29, "least_direct_gap_eV": 1.12, "magnetic_order": "none"}, "structure": {"cell": {"a": 6.395}, "sites": [["Y", "4a", 0, 0, 0], ["Ni", "4c", 0.25, 0.25, 0.25], ["Sb", "4b", 0.5, 0.5, 0.5]], "relaxed_in": "BEEF-vdW", "starting_structure": "a measured one from the Crystallography Open Database", "before_relaxation": {"space_group": "F-43m", "cell": {"a": 6.312}, "sites": [["Y", "4a", 0, 0, 0], ["Ni", "4c", 0.25, 0.25, 0.25], ["Sb", "4b", 0.5, 0.5, 0.5]]}}, "measured": ["Measured at an unlisted temperature: a = 6.312 Å (Proc. Rare Earth Res. Conf., 11th 2, 642, 1974; COD 1523479). The relaxed volume is 4.0% larger."], "notes_on_the_results": {"notes": ["Relaxed YNiSb: space group F-43m, 3 atoms in the primitive cell, 21.80 Å³ per atom, 6.84 g/cm³", "Neighbours: Y has 4 Ni at 2.77 Å and 6 Sb at 3.20 Å. Ni has 4 Y at 2.77 Å and 4 Sb at 2.77 Å. Sb has 4 Ni at 2.77 Å and 6 Y at 3.20 Å.", "Formation energy: −0.879 eV per atom, from hcp Y (space group P6_3/mmc), ferromagnetic fcc Ni (space group Fm-3m) and rhombohedral Sb (space group R-3m).", "Magnetism: no moments survive from a start with parallel spins.", "Band gap (BEEF-vdW): 0.29 eV, indirect, from Γ to X. The least direct gap is 1.12 eV, at a point near k = (0.13, 0.04, 0.01). Here k is in the reciprocal axes of the conventional cell."]}, "run_times": {"this_calculation": ["VASP, BEEF-vdW single point, 3 runs (3 atoms): from 34 s (7×7×7 k-mesh) to 80 s (4×4×4 k-mesh, spin-polarised, light settings) on 16 vCPUs, summing to 2.6 min.", "The learned potential PET-OMat, finite-difference Hessian to precondition DFT's relaxation (3 atoms): 4 s on 4 vCPUs (AMD EPYC).", "VASP, BEEF-vdW relaxation (3 atoms, 5×5×5 k-mesh, 3 steps): 62 s on 16 vCPUs (AMD EPYC).", "VASP, BEEF-vdW single point with band energies (3 atoms, 7×7×7 k-mesh, bands at 99 k-points): 59 s on 16 vCPUs (AMD EPYC).", "Together these used 74 vCPU-minutes."]}}